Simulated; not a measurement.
{"formula": "BaSe3", "space_group": "P-42_1m", "property": "electronic permittivity and Born charges", "method": {"name": "HSE06 perturbation theory, with the ions held, on the structure from r²SCAN+rVV10", "program": "dft", "known_error": "In our tests of HSE06 on 19 crystals without moments, the electronic permittivity was typically 2% from the measured one, and at worst 35% too low."}, "notes": ["The indices and the reflectance, at normal incidence, hold well below the gap and above the vibrations, and the polarisability is by Clausius and Mossotti's relation. A single permittivity is a mean over directions, and the single index and the reflectance follow from the mean electronic permittivity. The principal indices are listed lowest first, and the birefringence is their spread.", "Tensors have x along a and y in the plane of a and b, and a Born tensor is that of the atom at its site's listed position, with a row for each direction of the field. An element's sites are numbered in the structure's order.", "The structure's stability wasn't tested in HSE06.", "The remaining notes are on the crystal's structure and ground state.", "The gap in r²SCAN+rVV10 is typically 20 to 30% too narrow, by our tests."], "caution": "Some of these results are doubtful; see the notes after them.", "values": {"electronic_permittivity": 6.82, "refractive_index": 2.61, "principal_refractive_indices": [2.558, 2.637, 2.637], "birefringence": 0.078, "reflectance_below_the_gap": 0.199, "electronic_polarisability_Å3_per_formula_unit": 17.7, "electronic_permittivity_tensor": [[6.95, 0, 0], [0, 6.95, 0], [0, 0, 6.55]], "born_charges_e": [{"site": "Ba", "mean": 3.02, "tensor": [[3.09, 0.56, 0], [-0.56, 3.09, 0], [0, 0, 2.89]]}, {"site": "Se1", "mean": 0.03, "tensor": [[-0.43, 1.05, 0], [1.05, -0.43, 0], [0, 0, 0.94]]}, {"site": "Se2", "mean": -1.52, "tensor": [[-1.33, 0.29, -0.03], [0.29, -1.33, -0.03], [0.02, 0.02, -1.91]]}]}, "structure": {"cell": {"a": 7.298, "c": 4.231}, "sites": [["Ba", "2a", 0, 0, 0], ["Se", "2c", 0, 0.5, 0.171], ["Se", "4e", 0.1916, 0.6916, 0.485]], "relaxed_in": "r²SCAN+rVV10", "starting_structure": "a measured one from the Crystallography Open Database"}, "ground_state": {"method": "r²SCAN+rVV10", "program": "dft", "energy_above_hull_meV_per_atom": 0, "magnetic_order": "none"}, "notes_on_the_results": {"notes": ["Where the gap without exact exchange is narrow or closed, as it is here, HSE06's electronic permittivity can be far off.", "The remaining notes are on the crystal's structure and ground state.", "Learned potentials relaxed some other structures of this formula and put them higher, and DFT didn't calculate them, so one may still be lower."]}, "run_times": {"this_property": ["HSE06 single point (8 atoms, 45 k-points): 35 s on 16 vCPUs (Intel Xeon).", "HSE06 DFPT permittivity and Born charges with their ground state (8 atoms, 45 k-points, 96-point k-mesh for the field's response in a reduced basis, 12-point k-mesh for the exact exchange in that response): 7.4 min on 32 vCPUs (AMD EPYC).", "Together these used 4.1 vCPU-hours."]}}